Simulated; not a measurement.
{"formula": "RbWOBr4", "space_group": "C2/m", "property": "Bader charges", "method": {"name": "r²SCAN+U+rVV10 (U = 3 eV on W), with Bader's analysis of the density", "program": "our DFT code", "known_error": "In our tests on over 100 crystals, our DFT code's and VASP's mean charges of an element differed by 0.01 e in the median, and by about 0.3 e at most, in perchlorates, where our DFT code's match a calculation with all the electrons."}, "notes": ["A Bader charge is not an oxidation state: in a salt it's usually smaller, and in an alloy it also counts how the atoms share the space.", "Our own script averages the atoms' charges, and gives any maximum of the density on a bond between two like atoms of a non-metal or metalloid to those atoms.", "The values leave out spin–orbit coupling.", "The remaining notes are on the crystal's structure and ground state.", "The magnetic orders were compared without spin–orbit coupling, which is strong on W, and can change which is lowest.", "r²SCAN+U+rVV10 can choose the wrong magnetic order, or give one to a crystal that really has none.", "A U can give moments to a compound with one d electron that really has none, as it does the metal SrVO₃, and VO₂, whose ions really pair."], "caution": "The crystal's structure or ground state is in some doubt; see the notes after the results.", "structure": {"cell": {"a": 13.301, "b": 3.795, "c": 8.024, "beta": 108.61}, "sites": [["Rb", "2a", 0, 0, 0], ["W", "2d", 0, 0.5, 0.5], ["O", "2c", 0, 0, 0.5], ["Br", "4i", 0.3532, 0, 0.2039], ["Br", "4i", 0.3611, 0, 0.6536]], "relaxed_in": "r²SCAN+U+rVV10 (U = 3 eV on W)", "starting_structure": "a calculated one, made by putting other elements into a structure from the Materials Project or the Crystallography Open Database and relaxing it with the learned potential PET-OMat"}, "values": {"mean_charges_e": {"Rb": 0.83, "W": 2.37, "O": -1.13, "Br": -0.52}, "mean_basin_volumes_Å3": {"Rb": 26.3, "W": 12.2, "O": 13.7, "Br": 35.0}}, "ground_state": {"method": "r²SCAN+U+rVV10", "program": "our DFT code", "energy_above_hull_meV_per_atom": 15, "magnetic_order": "antiferromagnetic"}, "notes_on_the_results": {"notes": ["The remaining notes are on the crystal's structure and ground state.", "The gap in r²SCAN+U+rVV10 may be too narrow, but a U on Mo or W can also open a gap in a crystal that is really a metal."]}, "run_times": {"this_property": ["Our DFT code, r²SCAN+U+rVV10 single point with Bader charges (14 atoms, 120 k-points, spin-polarised): 56 s on 16 vCPUs (Intel Xeon)."]}}